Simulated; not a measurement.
{"step": "SiH3SiH2SiH2* → SiH2SiH2* + SiH3*", "face": "CoSi(100)", "about": "Part of a network of reactions for the thermal atomic layer deposition of CoSi on itself. The slab was cut from the crystal at rev-vdW-DF2's lattice (a = 4.419 Å), and is 7.5 Å thick, with its lowest 50% of atoms held and Co and Si outermost. In rev-vdW-DF2 it had the lowest surface energy, by only 1 to 3%, of 29 endings of 6 low-index faces that aren't polar, each in its smallest cell, at chemical potentials midway between those of the film's equilibria with its two neighbouring solids. In rev-vdW-DF2's tests of this slab with Cl, CO and an adatom, a finer k-mesh than the energies' moved an energy of adsorption by up to 0.008 eV (0.5%), a wider cell (where the site was the same) by 0.005 eV (0.3%), and more held layers by 0.01 eV (0.7%), where the percentages are of those energies' mean size. The clean slab has no moment in rev-vdW-DF2, but r²SCAN+rVV10 has a magnetic state that is 20 meV an atom lower, which isn't used.", "method": "Plane-wave PAW DFT in our DFT code. rev-vdW-DF2 made the structures and vibrations, from starts that learned potentials proposed, and r²SCAN+rVV10, optB88-vdW and RPBE are single points on those structures. optB88-vdW is close kin to rev-vdW-DF2, so their agreement shows little, and RPBE has no dispersion, so it binds large fragments too weakly. A star marks what is adsorbed. Each fragment is alone in its cell on a clean face, where a film that grows is crowded and rough. Energies are electronic, with no zero-point energy unless they say so. The slab is Co48Si48, with its lowest 48 atoms held, in a cell of 1.17 nm² by 25 Å, with a dipole correction. Its k-mesh is 2×2 shifted for structures and 3×3 for energies, which are extrapolated from a Gaussian smearing of 0.2 eV. Each energy had a search for lower electronic states. rev-vdW-DF2's also tested for a magnet, and the other methods have spin only where it found one. Wavenumbers are with the slab held still, so by the reduced mass the stretch of a bond to one of its atoms is too low, by up to about half where that atom is much the lighter. Reactants and products are each at their lowest found, and apart, from runs that aren't among those timed here. Atoms count as bonded within 1.22 times the sum of their covalent radii plus 0.1 Å, and hollows of different stacking aren't told apart.", "search": "The learned potential PET-MAD began 18 scans and 40 guesses with the bonds half made, and refined the lowest, which it also tried at 24 other places. Another learned potential climbed from 32 copies of the lowest tops. DFT tried 1 of the lowest paths, and a lower one may exist. Moves between sites and conformers are taken to be faster than the step. One calculator jumped between all these structures, which is the likely cause of any warning on its trajectory's energy.", "known_errors": ["Against 15 barriers of small molecules on Ru, Rh, Ir and NiAl, derived from measurements (three are those of functionals that match molecular beams, one of them RPBE), the mean absolute error was 0.41 eV (46% of the mean size) in rev-vdW-DF2, 0.50 (55%) in r²SCAN+rVV10, 0.35 (39%) in optB88-vdW and 0.16 (18%) in RPBE. On average rev-vdW-DF2 put the 7 from the gas 0.56 eV (77%) too low, the 5 splittings on the surface 0.29 eV (31%) too low and the 3 recombinations 0.28 eV (22%) too high. In rev-vdW-DF2, 29 differences between them of over 0.2 eV (0.87 on average) were 58% off, and 86% had the right sign. So rev-vdW-DF2 missed our pass mark (0.2 eV and 25%, with differences under 50% off and 85% right in sign). RPBE met it. Trends between faces are barely tested. No measured case had a halogen, a precursor or a large ligand, or was on Mo or a silicide.", "A random 162 steps were searched again on PET-MAD alone, about three times as hard and from another seed. In rev-vdW-DF2 its top was over 0.1 eV lower (about 14% of a typical barrier) in 24, and that much higher in 11. Only 10 of the lower ones were converged saddles that lead to the products, and those were at most 0.5 eV lower.", "As a test of the program alone, VASP made r²SCAN+rVV10 single points on the same structures for 1099 steps of smaller fragments without spin. Its barriers differed from our DFT code's by a mean 0.004 eV (0.6% of their mean size), and by at most 0.03."], "outcome": "The top is a saddle that was converged on DFT's forces, with a negative curvature along its mode. DFT relaxations from its two sides gave the structures before and after it. Those could stop at 0.05 eV/Å, so either may be a shelf and no true minimum.", "top_above_the_reactants_eV": {"rev-vdW-DF2": 0.41, "r²SCAN+rVV10": 0.47, "optB88-vdW": 0.4, "RPBE": 0.45, "range": "0.07 eV, 16% of their mean size (0.07 eV without RPBE)"}, "rates": {"about": "By transition-state theory, at kT/h over the highest in free energy of the top and the two sides, with no tunnelling, diffusion or count of equivalent paths. Where two fragments meet, a constant is per site, and is to be multiplied by both coverages. The adsorbate's atoms vibrate harmonically on a rigid slab, with imaginary modes and those under 50 cm⁻¹ raised to that, which understates the entropy of what is loosely bound.", "°C": [200, 300, 400], "forward": {"rev-vdW-DF2_zero_point_change_to_the_top_eV": -0.02, "rev-vdW-DF2_prefactor_over_the_top_at_300_°C_per_s": "4.9e+12", "log10_rate_constant_per_s": {"rev-vdW-DF2": [8.5, 9.3, 9.8], "r²SCAN+rVV10": [7.9, 8.7, 9.3], "optB88-vdW": [8.6, 9.3, 9.8], "RPBE": [8.1, 8.9, 9.5], "range": [0.7, 0.6, 0.5], "range_without_RPBE": [0.7, 0.6, 0.5]}}, "backward": {"rev-vdW-DF2_zero_point_change_to_the_top_eV": -0.01, "rev-vdW-DF2_prefactor_over_the_top_at_300_°C_per_s": "5.7e+12", "log10_rate_constant_per_s": {"rev-vdW-DF2": [9.0, 9.7, 10.2], "r²SCAN+rVV10": [7.9, 8.8, 9.4], "optB88-vdW": [9.6, 10.1, 10.5], "RPBE": [9.3, 9.9, 10.3], "range": [1.7, 1.3, 1.1], "range_without_RPBE": [1.7, 1.3, 1.1]}}}, "in_rev-vdW-DF2": {"apart": {"SiH3SiH2SiH2*": "Si to 2 Co and 2 Si; H to 1 Co (×3); Si to 1 Co and 1 Si (×2)", "SiH2SiH2*": "Si to 1 Co and 1 Si; H to 1 Co (×2); Si to 2 Co and 2 Si", "SiH3*": "Si to 2 Co and 2 Si; H to 1 Co"}, "along_the_path": {"before": {"eV_against_the_top_on_the_structures_mesh": -0.4, "parting_Si4–Si7_Å": 2.72, "bonded": "Si to 2 Co and 2 Si; H to 1 Co (×3); Si to 1 Co and 1 Si (×2)"}, "top": {"eV_against_the_top_on_the_structures_mesh": 0.0, "parting_Si4–Si7_Å": 3.63, "bonded": "Si to 2 Co and 3 Si; H to 1 Co (×3); Si to 1 Co and 3 Si; Si to 1 Co and 1 Si"}, "after": {"eV_against_the_top_on_the_structures_mesh": 0.0, "parting_Si4–Si7_Å": 3.79, "bonded": "Si to 2 Co and 3 Si; H to 1 Co (×3); Si to 1 Co and 2 Si; Si to 1 Co and 1 Si"}}, "at_the_top": {"bonds_to_the_slab_Å": {"Si1–Co(s)": [2.29, 2.34], "Si1–Si(s)": [2.77, 2.79, 2.85], "H3–Co(s)": [1.56], "Si4–Co(s)": [2.16], "Si4–Si(s)": [2.72, 2.87, 2.91], "H6–Co(s)": [1.57], "Si7–Co(s)": [2.31], "Si7–Si(s)": [2.34], "H8–Co(s)": [1.59]}, "own_bonds_Å": {"Si1–H2": 1.5, "Si1–H3": 1.82, "Si1–Si4": 2.37, "Si4–H5": 1.51, "Si4–H6": 1.78, "Si7–H8": 1.69, "Si7–H9": 1.5, "Si7–H10": 1.5}, "bader_charge_e": 0.22, "bader_charges_e": {"Si1": 1.16, "Si4": 1.07, "Si7": 1.71}, "work_function_eV": {"clean": 4.79, "with_it": 4.55}, "d_band_centre_of_the_bonded_atoms_when_clean_eV": -1.12, "largest_move_of_a_slab_atom_Å": 0.18, "wavenumbers_cm-1": "68i 96 142 185 209 302 310 325 356 402 404 471 477 504 569 586 632 650 664 770 831 903 1151 1595 1652 1701 2058 2090 2120 2137", "structure_Å": "Si1 0.00 0.00 1.44; H2 -0.93 0.21 2.60; H3 0.00 -1.81 1.62; Si4 2.32 0.30 1.76; H5 2.96 -0.32 2.98; H6 3.48 1.64 1.53; Si7 0.41 3.38 2.04; H8 0.12 4.97 1.57; H9 1.59 3.63 2.93; H10 -0.76 2.97 2.87; Co(s) -0.53 0.66 -0.74; Si(s) 1.60 -0.29 -0.80; Si(s) -2.19 -0.86 -0.05; Si(s) 1.03 2.28 0.07; Co(s) 0.04 -1.83 0.06; Si(s) 4.22 -0.90 -0.02; Co(s) 3.22 1.23 0.03; Co(s) 0.01 4.49 0.06"}}, "run_times": ["a search for a fragment's poses with the learned potential PET-MAD (106 atoms): 1,132 s on 16 vCPUs (AMD EPYC).", "a search for a step's saddles with the learned potential PET-MAD (106 atoms): 982 s on 16 vCPUs (AMD EPYC).", "rev-vdW-DF2 search for a saddle and its ends in our DFT code, with the learned potential PET-MAD choosing the steps (106 atoms): 339 s on 16 vCPUs (AMD EPYC).", "rev-vdW-DF2 relaxation of a slab in our DFT code (96 atoms): 26 s on 16 vCPUs (AMD EPYC).", "rev-vdW-DF2 single point on a slab in our DFT code, with a search for lower electronic states, 3 runs (96 to 106 atoms): 18 to 566 s each on 16 vCPUs (AMD EPYC).", "r²SCAN+rVV10 single point on a slab in our DFT code, with a search for lower electronic states, 2 runs (96 to 106 atoms): 169 to 173 s each on 16 vCPUs (AMD EPYC).", "optB88-vdW single point on a slab in our DFT code, with a search for lower electronic states, 2 runs (96 to 106 atoms): 42 to 54 s each on 16 vCPUs (AMD EPYC).", "RPBE single point on a slab in our DFT code, with a search for lower electronic states, 2 runs (96 to 106 atoms): 36 to 65 s each on 16 vCPUs (AMD EPYC).", "searches for saddles and their ends with a learned potential, and not DFT (106 atoms): 19 s on one shared H100.", "rev-vdW-DF2 force constants of an adsorbate by finite differences in our DFT code, 2 runs (106 atoms): 553 to 614 s each on 16 vCPUs (AMD EPYC)."]}